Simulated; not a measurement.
{"material": "amorphous SiO₂/largely crystalline HfO₂ with an oxide layer of 75% Ca and 25% La", "family": "dipole layers between amorphous silica and largely crystalline hafnia", "design": {"dopant": "La", "codopant": "Ca", "share": 75}, "added_cations_1e14_per_cm2": {"Ca": 5.44, "La": 1.81}, "method": "Learned potentials made this structure. NEP89 quenched the two films, and PET-MAD relaxed them, and then, with every mass set to 25 u, melted the middle of the stack at 5000 K, held it at 3200 K for 4.5 ps, cooled it to 1400 K in 9 ps and then to 100 K, and relaxed it. r²SCAN at 500 eV (PAW, Γ point, dipole correction) then relaxed it for up to 12 steps, towards 0.12 eV/Å. Atoms tagged 0 stayed where the potentials put them, and those tagged 2 moved as one body. The undoped stacks' and crystalline oxides' values were calculated beforehand in the DFT code, with the same PAW files. A threshold shift is the vacuum step of a blank, which is the same stack with a layer of HfO₂, less this stack's.", "check_against_measurements": "This method missed its check: for six elements, differences between mean shifts were 0.32 V off, where 0.25 was allowed and predicting no change gives 0.44. That supports a large change's direction, and not its size. The other quantities are unchecked. No measured shift was compared for Ca.", "limits": "There is no silicon channel, gate metal or fixed charge, and the layer was put at the interface by hand. The potentials have no explicit long-range electrostatics. PET-MAD's energies favour large dipoles more than r²SCAN's do, so it probably exaggerates differences between layers. The slab's free faces can set its gap. The melt's height is fixed by an assumed volume for each oxide, which the added thickness mostly repeats.", "note": "This is one small glass. Its step scatters from glass to glass by 0.6 to 1.2 V, depending on the layer, so only the mean of many is a prediction. A state's shares are as the DFT code divides it among the atoms, and another division would give other shares.", "zero_of_the_shifts": "The blank only adds HfO₂ to HfO₂, which should shift nothing, yet its vacuum step lies 0.26 ± 0.05 V from that of the stack with no layer, for an unknown cause. So the zero of these shifts is unsure by about that much, and those from the blank were mostly more negative than the measured ones.", "threshold_shift_of_all_cells_V": {"mean": -0.811, "standard_error": 0.077, "cells": 128, "mean_from_the_stack_with_no_layer": -0.547}, "r2SCAN": {"vacuum_step_hafnia_less_silica_eV": -1.652, "slab_gap_eV": 3.609, "highest_filled_state_shares": {"O": 0.94, "Si": 0.04, "Hf": 0.0, "Ca": 0.02, "La": 0.0}, "lowest_empty_state_shares": {"O": 0.46, "Si": 0.01, "Hf": 0.47, "Ca": 0.03, "La": 0.03}, "threshold_shift_V": 0.598, "largest_force_left_eV_per_angstrom": 0.441, "dopants": {"Ca": {"effective_coordination_number": 5.12, "oxygen_bond_angstrom": 2.366, "share_of_its_oxygens_on_Si": 0.45, "share_of_its_oxygens_on_Hf": 0.69}, "La": {"effective_coordination_number": 5.89, "oxygen_bond_angstrom": 2.441, "share_of_its_oxygens_on_Si": 0.36, "share_of_its_oxygens_on_Hf": 0.79}}, "Si_O_Si_bridges": 41, "oxygens_on_one_Si": 14, "O_O_bonds": 0}, "structure_from_the_learned_potentials": {"cell_angstrom": [10.5, 10.5, 29.0], "elements": "O Si O O O Si Si Si Si O O Si O O Si O O Si O O O Si O O O O O Si Si Si O O O O O Si O Si O Si O O O Si Si O O O Si Si O O Si O Si O O O O O O Si O O Si O O O O O O Si Hf O O Hf O Hf O Hf O O Hf O Hf O O O O O Hf Hf Hf O O Hf O O O Hf O Hf O Hf O O O O Hf Hf Hf Hf O Hf O O O Hf O O O O O Hf O Hf O O O O Hf O O O O Hf O O O O O Hf O O O O O O O Ca O Ca La La Ca O Ca O Ca Ca O", "tags": "00010110100001111010110111100011010001011100000110011110100001100101011122221121112222111111222122112222111122111222211221212211111221112122221111111111111111111", "positions_angstrom": [[9.705, 2.914, 5.432], [5.353, 4.503, 6.843], [2.316, 9.972, 5.957], [6.206, 3.459, 10.684], [0.91, 6.389, 7.773], [9.064, 6.324, 12.244], [5.879, 9.128, 11.322], [0.956, 6.766, 6.174], [0.574, 0.135, 14.821], [6.154, 0.969, 8.039], [7.594, 1.298, 5.87], [10.492, 2.656, 8.582], [0.578, 3.699, 7.487], [7.144, 8.526, 10.452], [4.762, 2.688, 10.974], [1.513, 7.151, 10.175], [2.353, 10.121, 10.308], [9.18, 1.547, 6.209], [6.299, 9.902, 12.681], [6.654, 5.392, 6.464], [1.222, 3.993, 11.934], [0.899, 8.147, 16.343], [1.204, 1.643, 8.96], [1.031, 8.905, 17.737], [7.766, 6.48, 13.2], [9.906, 2.105, 12.216], [9.238, 4.617, 12.165], [7.882, 5.614, 7.469], [3.874, 9.891, 6.494], [2.011, 6.292, 8.958], [10.347, 6.92, 12.995], [6.414, 6.076, 10.209], [5.508, 2.968, 6.326], [2.798, 5.974, 12.343], [10.183, 0.298, 5.859], [0.75, 9.684, 6.422], [4.953, 0.424, 5.791], [7.642, 7.162, 9.792], [9.308, 1.839, 7.807], [2.502, 4.81, 11.26], [10.336, 0.011, 10.625], [3.848, 3.924, 11.438], [0.666, 5.363, 5.35], [6.073, 1.426, 6.473], [3.725, 6.947, 6.656], [9.153, 5.271, 6.624], [5.13, 4.514, 8.464], [2.292, 4.823, 9.65], [10.226, 3.51, 11.485], [10.303, 4.247, 6.166], [4.221, 5.457, 6.198], [9.982, 3.416, 9.913], [1.12, 0.054, 9.451], [7.407, 1.726, 14.118], [6.33, 4.58, 9.539], [3.804, 10.355, 8.058], [4.374, 10.102, 14.854], [2.442, 7.147, 5.72], [4.506, 8.368, 6.419], [0.769, 9.697, 8.056], [0.193, 8.203, 5.956], [8.354, 0.448, 14.448], [5.336, 10.19, 10.252], [7.91, 7.113, 8.12], [4.909, 0.551, 9.007], [9.726, 0.988, 15.158], [7.689, 4.542, 8.69], [4.322, 1.946, 9.629], [3.37, 6.848, 8.252], [8.909, 10.319, 13.017], [8.928, 6.708, 10.66], [10.152, 0.475, 12.153], [0.992, 6.449, 23.211], [0.983, 2.446, 21.643], [0.991, 4.972, 21.827], [4.49, 1.195, 23.224], [4.747, 6.436, 14.644], [4.769, 4.419, 15.27], [2.741, 5.298, 23.643], [0.953, 2.667, 19.52], [4.59, 0.002, 17.708], [0.14, 9.097, 15.246], [6.239, 3.858, 22.117], [6.241, 0.046, 23.65], [0.988, 1.191, 23.223], [7.987, 10.225, 21.829], [2.13, 1.048, 19.339], [0.863, 4.037, 17.912], [2.57, 8.981, 20.045], [2.806, 4.572, 15.738], [5.586, 0.893, 13.766], [4.286, 8.155, 15.41], [7.99, 6.447, 23.214], [4.486, 7.695, 21.636], [0.99, 10.227, 21.822], [6.612, 9.84, 17.648], [2.738, 2.488, 23.598], [7.985, 2.448, 21.638], [9.787, 8.85, 20.031], [0.917, 9.974, 19.392], [6.242, 7.738, 23.591], [7.989, 1.196, 23.222], [4.49, 10.223, 21.834], [2.74, 3.856, 22.122], [10.003, 1.137, 19.3], [3.513, 2.552, 17.668], [2.719, 6.293, 18.534], [8.368, 3.516, 17.878], [6.239, 9.11, 22.119], [9.739, 9.112, 22.108], [9.63, 4.95, 17.037], [3.598, 1.078, 16.377], [4.69, 2.257, 15.195], [4.49, 6.442, 23.218], [2.733, 7.74, 23.588], [9.732, 2.492, 23.6], [7.985, 7.698, 21.629], [6.776, 4.855, 18.23], [6.477, 3.532, 19.803], [9.741, 5.303, 23.641], [4.489, 4.971, 21.828], [9.764, 3.66, 20.103], [9.74, 7.743, 23.578], [2.876, 4.464, 17.814], [4.486, 2.444, 21.638], [2.738, 9.109, 22.114], [5.388, 8.136, 16.979], [0.909, 0.148, 13.205], [2.624, 3.814, 19.926], [5.037, 4.746, 17.273], [8.149, 7.7, 19.409], [9.741, 0.048, 23.639], [6.24, 5.296, 23.642], [6.503, 6.432, 19.319], [7.431, 9.981, 15.397], [8.226, 2.292, 19.491], [2.735, 0.046, 23.642], [4.784, 8.05, 11.768], [7.989, 4.975, 21.826], [0.992, 7.697, 21.625], [6.236, 2.489, 23.592], [9.738, 3.86, 22.122], [1.781, 0.643, 15.726], [8.136, 8.544, 17.609], [0.042, 6.772, 16.304], [9.295, 6.159, 18.811], [10.003, 4.377, 15.189], [7.744, 5.598, 16.499], [2.362, 7.79, 15.694], [8.305, 7.632, 15.345], [7.035, 1.042, 18.518], [0.838, 6.355, 19.781], [4.377, 7.735, 19.192], [1.237, 5.575, 14.202], [8.069, 3.956, 14.059], [4.816, 1.715, 12.232], [4.449, 1.605, 19.507], [5.921, 4.212, 13.764], [5.435, 6.006, 12.44], [2.512, 8.369, 11.53], [6.423, 9.071, 19.635]]}, "structure_after_r2SCAN": {"cell_angstrom": [10.5, 10.5, 29.0], "elements": "O Si O O O Si Si Si Si O O Si O O Si O O Si O O O Si O O O O O Si Si Si O O O O O Si O Si O Si O O O Si Si O O O Si Si O O Si O Si O O O O O O Si O O Si O O O O O O Si Hf O O Hf O Hf O Hf O O Hf O Hf O O O O O Hf Hf Hf O O Hf O O O Hf O Hf O Hf O O O O Hf Hf Hf Hf O Hf O O O Hf O O O O O Hf O Hf O O O O Hf O O O O Hf O O O O O Hf O O O O O O O Ca O Ca La La Ca O Ca O Ca Ca O", "tags": "00010110100001111010110111100011010001011100000110011110100001100101011122221121112222111111222122112222111122111222211221212211111221112122221111111111111111111", "positions_angstrom": [[9.705, 2.914, 5.432], [5.353, 4.503, 6.843], [2.316, 9.972, 5.957], [6.22, 3.447, 10.653], [0.91, 6.389, 7.773], [9.13, 6.222, 12.236], [6.063, 9.31, 11.422], [0.956, 6.766, 6.174], [0.936, -0.005, 14.696], [6.154, 0.969, 8.039], [7.594, 1.298, 5.87], [10.492, 2.656, 8.582], [0.578, 3.699, 7.487], [7.17, 8.515, 10.5], [4.748, 2.702, 10.92], [1.631, 7.098, 10.256], [2.389, 10.101, 10.243], [9.18, 1.547, 6.209], [6.677, 10.395, 12.426], [6.654, 5.392, 6.464], [1.316, 4.142, 11.856], [1.485, 7.999, 16.058], [1.204, 1.643, 8.96], [1.709, 8.72, 17.455], [7.798, 6.361, 13.143], [10.228, 2.073, 12.189], [9.292, 4.533, 12.136], [7.882, 5.614, 7.469], [3.874, 9.891, 6.494], [2.011, 6.292, 8.958], [10.359, 6.778, 13.105], [6.416, 6.093, 10.176], [5.508, 2.968, 6.326], [3.047, 6.076, 12.186], [10.183, 0.298, 5.859], [0.75, 9.684, 6.422], [4.953, 0.424, 5.791], [7.678, 7.169, 9.801], [9.308, 1.839, 7.807], [2.582, 4.931, 11.127], [10.392, -0.023, 10.559], [3.905, 4.004, 11.318], [0.666, 5.363, 5.35], [6.073, 1.426, 6.473], [3.725, 6.947, 6.656], [9.153, 5.271, 6.624], [5.13, 4.514, 8.464], [2.322, 4.799, 9.535], [10.355, 3.507, 11.47], [10.303, 4.247, 6.166], [4.221, 5.457, 6.198], [10.017, 3.424, 9.912], [1.143, 0.054, 9.416], [7.807, 1.719, 14.222], [6.334, 4.579, 9.52], [3.804, 10.355, 8.058], [4.876, 10.241, 14.608], [2.442, 7.147, 5.72], [4.506, 8.368, 6.419], [0.769, 9.697, 8.056], [0.193, 8.203, 5.956], [8.699, 0.392, 14.402], [5.231, 10.046, 10.232], [7.91, 7.113, 8.12], [4.909, 0.551, 9.007], [10.111, 0.842, 15.102], [7.689, 4.542, 8.69], [4.318, 1.948, 9.581], [3.37, 6.848, 8.252], [9.194, 10.269, 12.964], [8.956, 6.675, 10.668], [10.4, 0.438, 12.094], [1.492, 6.132, 22.937], [1.483, 2.13, 21.369], [1.491, 4.655, 21.553], [4.989, 0.878, 22.949], [5.017, 6.192, 14.399], [5.127, 4.327, 15.162], [3.241, 4.981, 23.369], [1.459, 2.365, 19.259], [5.043, -0.309, 17.524], [0.552, 8.931, 15.088], [6.739, 3.541, 21.843], [6.741, -0.27, 23.375], [1.488, 0.875, 22.948], [8.487, 9.908, 21.554], [2.634, 0.744, 19.147], [1.344, 3.834, 17.73], [3.065, 8.695, 19.788], [3.194, 4.419, 15.629], [5.882, 1.336, 13.623], [4.827, 8.17, 14.678], [8.49, 6.131, 22.939], [4.986, 7.379, 21.361], [1.489, 9.91, 21.547], [7.082, 9.617, 17.238], [3.238, 2.172, 23.323], [8.485, 2.131, 21.363], [10.302, 8.508, 19.735], [1.424, 9.693, 19.148], [6.742, 7.421, 23.317], [8.489, 0.88, 22.947], [4.99, 9.906, 21.56], [3.239, 3.54, 21.847], [10.5, 0.839, 19.024], [3.922, 2.288, 17.569], [3.194, 6.06, 18.395], [8.895, 3.233, 17.597], [6.739, 8.793, 21.845], [10.238, 8.796, 21.833], [10.147, 4.684, 16.83], [3.997, 0.822, 16.245], [4.987, 2.223, 15.235], [4.99, 6.126, 22.944], [3.233, 7.424, 23.314], [10.232, 2.176, 23.325], [8.485, 7.381, 21.354], [7.315, 4.631, 18.005], [7.01, 3.272, 19.536], [10.24, 4.986, 23.367], [4.989, 4.655, 21.554], [10.261, 3.354, 19.833], [10.24, 7.426, 23.304], [3.375, 4.224, 17.704], [4.986, 2.127, 21.364], [3.238, 8.792, 21.839], [5.863, 8.057, 16.313], [1.201, 0.047, 13.062], [3.093, 3.545, 19.718], [5.5, 4.528, 17.14], [8.543, 7.497, 19.151], [10.241, -0.268, 23.365], [6.74, 4.98, 23.367], [6.908, 6.229, 19.008], [7.886, 9.806, 15.288], [8.732, 2.002, 19.189], [3.235, -0.271, 23.368], [5.118, 8.293, 12.376], [8.489, 4.658, 21.552], [1.492, 7.38, 21.35], [6.736, 2.172, 23.318], [10.238, 3.543, 21.848], [2.173, 0.493, 15.558], [8.565, 8.272, 17.334], [0.696, 6.57, 16.138], [9.595, 5.857, 18.52], [10.508, 4.159, 14.98], [8.2, 5.244, 16.158], [2.898, 7.815, 15.241], [8.81, 7.473, 15.115], [7.509, 0.791, 18.197], [1.239, 6.113, 19.497], [4.836, 7.61, 18.759], [1.637, 5.493, 14.082], [8.365, 3.94, 14.168], [4.68, 1.739, 12.167], [5.037, 1.284, 19.264], [6.145, 3.747, 13.562], [5.616, 5.771, 12.322], [2.772, 8.436, 11.47], [6.899, 8.829, 19.382]]}, "run_times": ["melt and quench of 2 cells with the learned potential PET-MAD, 64 runs (161 atoms): 1,942 to 5,912 s each on 4 vCPUs (AMD EPYC, Intel Xeon).", "r²SCAN relaxation, 128 runs (161 atoms): 113 to 760 s each on 16 vCPUs (AMD EPYC, Intel Xeon).", "HSE06 single point, 4 runs (161 atoms): 579 to 783 s each on 16 vCPUs (AMD EPYC, Intel Xeon)."]}